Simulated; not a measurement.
{"formula": "RuAsTe", "space_group": "P2_1/c", "property": "electric field gradients and quadrupole couplings", "method": {"name": "r²SCAN", "program": "dft", "known_error": "In our tests on 74 crystals, 83 quadrupole couplings of various elements lay typically 10% from the measured ones, and within 25% four times in five, though small ones can be far off."}, "notes": ["The gradients are for atoms at rest. Vzz is the tensor's principal value of largest size. A coupling is the size of eQVzz/h, for the isotope's tabulated quadrupole moment Q (Stone, IAEA, INDC(NDS)-0833, 2021).", "Spin–orbit coupling is left out, which can move the gradients at and beside Te. In our tests it moved some heavy elements' by next to nothing, and Bi's in Bi₂Se₃ by over half."], "caution": "Some of these results are doubtful; see the notes after them.", "values": {"sites": {"Ru": {"Vzz_1e21_V_per_m2": 5.28, "asymmetry": 0.84, "isotope": "101Ru", "quadrupole_coupling_size_MHz": 58.8, "highest_NQR_line_MHz": 16.0}, "As": {"Vzz_1e21_V_per_m2": -19.9, "asymmetry": 0.77, "Vzz_axis": "at 35° to its shortest bond (to Ru)", "isotope": "75As", "quadrupole_coupling_size_MHz": 149, "highest_NQR_line_MHz": 81.8}, "Te": {"Vzz_1e21_V_per_m2": 14.7, "asymmetry": 0.32}}}, "structure": {"cell": {"a": 6.397, "b": 6.327, "c": 6.439, "beta": 113.4}, "sites": [["Ru", "4e", 0.2149, 0.009, 0.2057], ["As", "4e", 0.1461, 0.1437, 0.8309], ["Te", "4e", 0.344, 0.6246, 0.1342]], "relaxed_in": "r²SCAN", "starting_structure": "a calculated one from the Materials Project"}, "ground_state": {"method": "r²SCAN", "program": "dft", "energy_above_hull_meV_per_atom": 0, "magnetic_order": "none"}, "notes_on_the_results": {"notes": ["By Löwdin's projections, As's p orbital along the axis of Vzz holds 1.27 electrons, and the two across it 1.06 each on average. These counts move charge from anions to cations, so they compare only between sites with like neighbours, and to about 0.03 electron. They can explain a change of tens of percent in a gradient, but no smaller one.", "Where the asymmetry is near 1, Vzz's sign and axis say little.", "The remaining notes are on the crystal's structure and ground state.", "Without spin–orbit coupling, a narrow gap in r²SCAN of a compound of Sb, Te, Hg or Tl can be too wide as well as too narrow."]}, "run_times": {"this_property": ["r²SCAN single point with electric field gradients (12 atoms, 180 k-points): 27 s on 4 vCPUs (Intel Xeon).", "r²SCAN single point (12 atoms, 180 k-points): 42 s on 4 vCPUs (Intel Xeon).", "Together these used 4.6 vCPU-minutes."]}}